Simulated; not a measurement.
{"formula": "CrMnPt6", "space_group": "P-6m2", "property": "altermagnetism and spin splitting", "method": {"name": "r²SCAN", "program": "dft", "known_error": "Its classing of a given order agreed with a second analysis for all 137 antiferromagnets in our tests, so it is as sure as the calculated order and structure."}, "notes": ["The values leave out spin–orbit coupling.", "The remaining notes are on the crystal's structure and ground state.", "r²SCAN puts the magnetic metals Cr, Fe and Co too low in energy beside many of their compounds, so one that has been made can seem unstable, most of all where that element is among its competing phases.", "r²SCAN can give a metal moments that are too large, or that the real one lacks, and can choose the wrong order."], "caution": "The crystal's structure or ground state is in some doubt; see the notes after the results.", "structure": {"cell": {"a": 5.493, "c": 4.589}, "sites": [["Cr", "1a", 0, 0, 0], ["Mn", "1d", "1/3", "2/3", 0.5], ["Pt", "3j", 0.5006, 0.4994, 0], ["Pt", "3k", 0.8344, 0.1656, 0.5]], "relaxed_in": "r²SCAN", "starting_structure": "a calculated one from the Open Quantum Materials Database"}, "values": {"is_altermagnet": false, "largest_spin_moment_within_a_sphere_μB": 4.1}, "ground_state": {"method": "r²SCAN", "program": "dft", "energy_above_hull_meV_per_atom": 72, "magnetic_order": "antiferromagnetic"}, "notes_on_the_results": {"notes": ["In the calculated order, spins are opposed in half of the Cr–Mn pairs at 3.91 Å and in all of the Cr–Cr pairs at 4.59 Å. The real crystal's pattern can be another.", "It isn't an altermagnet, since a translation takes one spin's atoms to the other's, which makes the two spins' bands the same at every k-point. None of the orders that were searched is one.", "The remaining notes are on the crystal's structure and ground state.", "Another structure of this formula, one from the Materials Project in space group P4/mmm, lies 67 meV per atom below the crystal."]}}